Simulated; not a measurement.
{"material": "amorphous SiO₂/largely crystalline HfO₂ with an oxide layer of 75% Be and 25% Mg", "family": "dipole layers between amorphous silica and largely crystalline hafnia", "design": {"dopant": "Be", "codopant": "Mg", "share": 25}, "added_cations_1e14_per_cm2": {"Be": 5.44, "Mg": 1.81}, "method": "Learned potentials made this structure. NEP89 quenched the two films, and PET-MAD relaxed them, and then, with every mass set to 25 u, melted the middle of the stack at 5000 K, held it at 3200 K for 4.5 ps, cooled it to 1400 K in 9 ps and then to 100 K, and relaxed it. r²SCAN at 500 eV (PAW, Γ point, dipole correction) then relaxed it for up to 12 steps, towards 0.12 eV/Å. Atoms tagged 0 stayed where the potentials put them, and those tagged 2 moved as one body. The undoped stacks' and crystalline oxides' values were calculated beforehand in the DFT code, with the same PAW files. A threshold shift is the vacuum step of a blank, which is the same stack with a layer of HfO₂, less this stack's.", "check_against_measurements": "This method missed its check: for six elements, differences between mean shifts were 0.32 V off, where 0.25 was allowed and predicting no change gives 0.44. That supports a large change's direction, and not its size. The other quantities are unchecked. No measured shift was compared for Be.", "limits": "There is no silicon channel, gate metal or fixed charge, and the layer was put at the interface by hand. The potentials have no explicit long-range electrostatics. PET-MAD's energies favour large dipoles more than r²SCAN's do, so it probably exaggerates differences between layers. The slab's free faces can set its gap. The melt's height is fixed by an assumed volume for each oxide, which the added thickness mostly repeats.", "note": "This is one small glass. Its step scatters from glass to glass by 0.6 to 1.2 V, depending on the layer, so only the mean of many is a prediction. A state's shares are as the DFT code divides it among the atoms, and another division would give other shares.", "zero_of_the_shifts": "The blank only adds HfO₂ to HfO₂, which should shift nothing, yet its vacuum step lies 0.26 ± 0.05 V from that of the stack with no layer, for an unknown cause. So the zero of these shifts is unsure by about that much, and those from the blank were mostly more negative than the measured ones.", "threshold_shift_of_all_cells_V": {"mean": 0.016, "standard_error": 0.08, "cells": 127, "mean_from_the_stack_with_no_layer": 0.277}, "r2SCAN": {"vacuum_step_hafnia_less_silica_eV": -1.271, "slab_gap_eV": 4.122, "highest_filled_state_shares": {"O": 0.94, "Si": 0.04, "Hf": 0.01, "Be": 0.01, "Mg": 0.0}, "lowest_empty_state_shares": {"O": 0.4, "Si": 0.05, "Hf": 0.53, "Be": 0.02, "Mg": 0.0}, "threshold_shift_V": -0.347, "largest_force_left_eV_per_angstrom": 0.105, "dopants": {"Be": {"effective_coordination_number": 3.09, "oxygen_bond_angstrom": 1.581, "share_of_its_oxygens_on_Si": 0.58, "share_of_its_oxygens_on_Hf": 0.58}, "Mg": {"effective_coordination_number": 4.72, "oxygen_bond_angstrom": 2.084, "share_of_its_oxygens_on_Si": 0.4, "share_of_its_oxygens_on_Hf": 0.6}}, "Si_O_Si_bridges": 42, "oxygens_on_one_Si": 13, "O_O_bonds": 0}, "structure_from_the_learned_potentials": {"cell_angstrom": [10.5, 10.5, 28.0], "elements": "O O O O O O Si Si O Si Si O Si Si O O O Si O O O O O Si O Si O O O O O O Si O O Si Si Si O Si O O O O Si O O O Si O O Si Si Si O Si O O O Si O Si O O O Si O O O Si O O O Hf O Hf O O Hf O O O O O Hf Hf O O O O O O Hf O Hf O O O O Hf O O O O O O Hf Hf Hf Hf O O Hf O O O Hf Hf O O O Hf O O O Hf Hf Hf O Hf O O O Hf Hf O O Hf O O O O O Hf Be O Mg O Be Be O O Mg O O Be O Be Be O", "tags": "0100101101011100000011111000011001011101100101010000111000100011111111112112211222121222121121121111222111121211222221222121222221211211121121111111111111111111", "positions_angstrom": [[6.141, 8.973, 7.541], [8.102, 3.425, 11.024], [9.391, 1.949, 9.3], [10.166, 5.298, 6.494], [0.813, 7.702, 10.101], [6.963, 2.756, 8.653], [8.348, 3.19, 9.422], [0.598, 10.088, 12.932], [1.742, 6.793, 5.722], [4.64, 8.686, 10.669], [8.683, 5.002, 7.101], [8.784, 0.485, 11.388], [8.719, 3.184, 12.49], [3.683, 9.623, 13.597], [5.403, 3.307, 6.695], [3.148, 7.397, 7.899], [1.824, 9.548, 8.224], [3.17, 6.574, 6.495], [3.683, 3.306, 8.673], [4.172, 9.455, 9.29], [6.276, 8.51, 10.976], [8.773, 0.214, 16.89], [10.435, 8.734, 12.356], [3.476, 3.227, 10.276], [4.218, 7.129, 10.418], [0.199, 6.823, 6.245], [8.494, 9.266, 6.817], [4.538, 7.1, 5.766], [6.724, 8.22, 5.245], [4.19, 2.084, 11.23], [3.313, 6.802, 15.417], [7.877, 6.436, 6.879], [0.592, 8.653, 8.811], [1.883, 2.999, 10.584], [10.077, 9.801, 9.294], [9.016, 0.406, 9.833], [10.35, 7.469, 11.38], [6.677, 8.583, 13.916], [7.638, 0.006, 9.055], [7.21, 7.249, 11.414], [2.034, 9.679, 13.537], [3.407, 5.007, 6.746], [8.854, 4.558, 8.674], [0.368, 6.12, 12.099], [5.357, 8.448, 6.184], [8.68, 4.671, 13.296], [4.016, 9.436, 6.526], [4.875, 3.202, 13.609], [8.147, 7.855, 6.035], [7.968, 3.675, 6.415], [6.979, 1.038, 6.707], [7.304, 10.127, 7.528], [4.004, 2.13, 12.854], [5.027, 5.765, 10.143], [7.297, 9.867, 13.274], [4.506, 4.257, 7.662], [0.11, 7.644, 7.647], [5.345, 5.358, 8.575], [7.174, 7.085, 13.129], [3.329, 9.028, 7.974], [9.567, 7.525, 5.267], [6.842, 2.643, 7.043], [10.431, 3.124, 12.369], [9.999, 0.261, 13.912], [3.922, 9.385, 11.923], [2.033, 5.916, 15.531], [4.098, 4.622, 10.818], [4.266, 0.724, 13.696], [6.488, 5.902, 10.867], [1.255, 2.238, 11.872], [5.01, 8.031, 16.958], [0.955, 0.682, 11.716], [10.374, 3.617, 22.753], [3.243, 9.263, 17.404], [10.412, 7.795, 19.053], [10.373, 10.307, 21.228], [5.123, 9.189, 20.94], [10.366, 5.26, 19.005], [5.084, 6.661, 18.61], [5.122, 6.467, 20.741], [5.124, 3.937, 20.931], [6.871, 3.618, 22.75], [0.156, 2.545, 18.342], [8.623, 9.192, 20.935], [5.306, 1.389, 18.68], [6.873, 5.056, 21.221], [10.375, 6.423, 22.693], [10.371, 1.174, 22.704], [3.752, 2.733, 18.534], [1.622, 9.187, 20.936], [0.18, 3.325, 15.286], [3.295, 5.292, 19.14], [1.622, 7.715, 22.324], [3.412, 0.163, 19.002], [6.873, 4.126, 17.122], [8.624, 3.942, 20.939], [1.535, 8.068, 17.154], [0.54, 6.388, 14.979], [8.722, 8.192, 17.288], [6.884, 9.182, 17.252], [5.131, 1.216, 20.744], [8.623, 6.47, 20.738], [3.37, 8.863, 22.755], [7.002, 0.075, 19.005], [3.36, 7.812, 18.881], [5.193, 0.162, 17.083], [10.203, 4.155, 17.18], [1.623, 2.468, 22.329], [8.601, 6.698, 18.66], [5.122, 7.716, 22.327], [10.164, 0.045, 19.124], [8.607, 2.839, 16.86], [10.375, 5.054, 21.221], [3.374, 6.421, 22.697], [1.627, 6.464, 20.739], [10.371, 8.864, 22.752], [3.373, 10.301, 21.226], [10.385, 9.267, 17.616], [6.872, 6.424, 22.696], [6.873, 8.865, 22.753], [8.624, 1.222, 20.744], [1.981, 1.651, 18.253], [1.625, 3.935, 20.935], [6.779, 7.83, 18.765], [3.374, 3.615, 22.752], [3.374, 5.053, 21.222], [8.622, 7.72, 22.323], [5.124, 2.47, 22.326], [3.376, 1.173, 22.696], [8.668, 1.438, 18.512], [1.619, 1.215, 20.746], [4.994, 5.004, 17.407], [3.57, 9.476, 15.375], [6.873, 10.308, 21.228], [0.273, 4.974, 13.655], [2.363, 2.409, 13.088], [6.928, 5.33, 19.03], [8.623, 2.469, 22.33], [6.864, 2.636, 18.642], [1.611, 5.281, 17.021], [6.877, 1.175, 22.704], [1.549, 0.032, 17.213], [8.197, 2.035, 13.468], [1.604, 6.657, 18.668], [7.439, 5.519, 13.915], [8.61, 5.392, 17.047], [9.24, 1.59, 15.238], [5.006, 8.43, 13.915], [8.411, 0.396, 12.881], [5.723, 3.603, 14.792], [2.173, 4.568, 14.553], [5.712, 2.739, 16.093], [4.338, 1.36, 15.66], [6.678, 4.822, 15.015], [2.537, 2.275, 16.281], [3.908, 4.234, 18.2], [8.755, 7.315, 10.977], [4.338, 7.962, 15.414], [1.8, 3.137, 15.243], [7.074, 8.427, 15.435]]}, "structure_after_r2SCAN": {"cell_angstrom": [10.5, 10.5, 28.0], "elements": "O O O O O O Si Si O Si Si O Si Si O O O Si O O O O O Si O Si O O O O O O Si O O Si Si Si O Si O O O O Si O O O Si O O Si Si Si O Si O O O Si O Si O O O Si O O O Si O O O Hf O Hf O O Hf O O O O O Hf Hf O O O O O O Hf O Hf O O O O Hf O O O O O O Hf Hf Hf Hf O O Hf O O O Hf Hf O O O Hf O O O Hf Hf Hf O Hf O O O Hf Hf O O Hf O O O O O Hf Be O Mg O Be Be O O Mg O O Be O Be Be O", "tags": "0100101101011100000011111000011001011101100101010000111000100011111111112112211222121222121121121111222111121211222221222121222221211211121121111111111111111111", "positions_angstrom": [[6.141, 8.973, 7.541], [8.093, 3.444, 11.005], [9.391, 1.949, 9.3], [10.166, 5.298, 6.494], [0.876, 7.719, 10.081], [6.963, 2.756, 8.653], [8.35, 3.188, 9.413], [0.626, 10.097, 12.855], [1.742, 6.793, 5.722], [4.656, 8.67, 10.639], [8.683, 5.002, 7.101], [8.836, 0.53, 11.368], [8.761, 3.23, 12.449], [3.71, 9.623, 13.523], [5.403, 3.307, 6.695], [3.148, 7.397, 7.899], [1.824, 9.548, 8.224], [3.17, 6.574, 6.495], [3.683, 3.306, 8.673], [4.172, 9.455, 9.29], [6.293, 8.519, 10.905], [8.964, 0.402, 16.698], [10.438, 8.739, 12.307], [3.501, 3.245, 10.273], [4.233, 7.118, 10.402], [0.199, 6.823, 6.245], [8.494, 9.266, 6.817], [4.538, 7.1, 5.766], [6.724, 8.22, 5.245], [4.228, 2.116, 11.232], [3.537, 6.789, 15.219], [7.877, 6.436, 6.879], [0.592, 8.653, 8.811], [1.915, 3.024, 10.576], [10.077, 9.801, 9.294], [9.022, 0.411, 9.819], [10.356, 7.492, 11.309], [6.78, 8.634, 13.804], [7.638, 0.006, 9.055], [7.25, 7.273, 11.324], [2.049, 9.695, 13.474], [3.407, 5.007, 6.746], [8.854, 4.558, 8.674], [0.343, 6.11, 11.959], [5.357, 8.448, 6.184], [8.743, 4.722, 13.229], [4.016, 9.436, 6.526], [4.843, 3.115, 13.758], [8.147, 7.855, 6.035], [7.968, 3.675, 6.415], [6.979, 1.038, 6.707], [7.304, 10.127, 7.528], [4.009, 2.124, 12.841], [5.052, 5.764, 10.139], [7.354, 9.938, 13.169], [4.506, 4.257, 7.662], [0.11, 7.644, 7.647], [5.345, 5.358, 8.575], [7.276, 7.13, 13.026], [3.329, 9.028, 7.974], [9.567, 7.525, 5.267], [6.842, 2.643, 7.043], [10.457, 3.138, 12.297], [10.042, 0.309, 13.821], [3.908, 9.351, 11.874], [2.21, 5.984, 15.307], [4.137, 4.624, 10.833], [4.296, 0.707, 13.605], [6.523, 5.91, 10.831], [1.268, 2.237, 11.833], [5.189, 8.157, 16.77], [1.002, 0.682, 11.634], [10.59, 3.845, 22.527], [3.452, 9.445, 17.246], [10.623, 8.003, 18.845], [10.588, 10.536, 21.002], [5.339, 9.417, 20.714], [10.568, 5.47, 18.787], [5.274, 6.846, 18.402], [5.338, 6.695, 20.515], [5.339, 4.166, 20.705], [7.087, 3.846, 22.524], [0.342, 2.741, 18.19], [8.838, 9.421, 20.709], [5.505, 1.624, 18.403], [7.089, 5.284, 20.995], [10.591, 6.652, 22.467], [10.586, 1.402, 22.479], [3.906, 2.935, 18.373], [1.838, 9.416, 20.71], [0.316, 3.406, 15.121], [3.481, 5.5, 18.914], [1.838, 7.943, 22.099], [3.641, 0.375, 18.813], [7.091, 4.315, 17.023], [8.84, 4.171, 20.713], [1.736, 8.225, 16.944], [0.716, 6.495, 14.782], [8.929, 8.394, 17.09], [7.07, 9.344, 17.051], [5.346, 1.445, 20.518], [8.839, 6.698, 20.512], [3.586, 9.092, 22.529], [7.179, 0.282, 18.764], [3.554, 8.012, 18.703], [5.321, 0.294, 16.849], [10.401, 4.315, 17.011], [1.839, 2.697, 22.104], [8.822, 6.905, 18.436], [5.338, 7.945, 22.102], [10.388, 0.252, 18.906], [8.782, 3.02, 16.712], [10.591, 5.282, 20.996], [3.589, 6.649, 22.471], [1.843, 6.693, 20.513], [10.587, 9.093, 22.526], [3.589, 10.53, 21.001], [10.6, 9.451, 17.409], [7.088, 6.652, 22.47], [7.089, 9.094, 22.528], [8.84, 1.45, 20.518], [2.159, 1.819, 18.121], [1.841, 4.164, 20.709], [6.981, 8.02, 18.557], [3.59, 3.843, 22.526], [3.59, 5.282, 20.996], [8.838, 7.948, 22.097], [5.34, 2.698, 22.1], [3.591, 1.401, 22.47], [8.86, 1.625, 18.331], [1.835, 1.443, 20.521], [5.196, 5.167, 17.243], [3.63, 9.428, 15.229], [7.089, 10.536, 21.003], [0.342, 5.035, 13.549], [2.364, 2.402, 13.077], [7.148, 5.54, 18.817], [8.839, 2.698, 22.104], [7.088, 2.848, 18.543], [1.792, 5.4, 16.813], [7.093, 1.403, 22.478], [1.768, 0.208, 17.05], [8.246, 2.096, 13.444], [1.808, 6.841, 18.44], [7.517, 5.594, 13.805], [8.821, 5.574, 16.832], [9.387, 1.718, 15.125], [5.134, 8.476, 13.808], [8.483, 0.454, 12.854], [5.79, 3.685, 14.812], [2.287, 4.644, 14.319], [5.866, 2.846, 16.145], [4.474, 1.595, 15.482], [6.749, 4.892, 14.893], [2.689, 2.441, 16.114], [4.074, 4.418, 17.993], [8.778, 7.367, 10.844], [4.478, 8.0, 15.275], [1.936, 3.199, 15.006], [7.262, 8.454, 15.295]]}, "run_times": ["melt and quench of 2 cells with the learned potential PET-MAD, 64 runs (160 atoms): 1,995 to 9,053 s each on 4 vCPUs (AMD EPYC, Intel Xeon).", "r²SCAN relaxation, 128 runs (160 atoms): 138 to 1,126 s each on 16 vCPUs (AMD EPYC, Intel Xeon).", "HSE06 single point, 4 runs (160 atoms): 583 to 738 s each on 16 vCPUs (Intel Xeon)."]}